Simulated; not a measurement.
{"formula": "TaMnFeGa", "space_group": "F-43m", "property": "optical response and colour of a metal", "method": {"name": "r²SCAN", "program": "dft", "known_error": "In our tests on 21 metals, its reflectance near 633 nm missed the measured one by 4 percentage points in the median, but by 19 to 28 in copper, TiN and AuAl₂, and in an earlier test by 38 in VN."}, "notes": ["The spectrum is that of independent particles, without local fields or spin–orbit coupling. The free electrons' damping isn't calculated, but taken as 0.1 eV. The transitions between bands are smeared by 0.1 eV, and their lifetimes, which would smooth peaks and dips, are left out.", "A reflectance is a flat surface's at normal incidence, and the colour is that of its mirror reflection in daylight. They and ε are means over polarisations. The film is free-standing and has that mean ε, and the sunlight is AM1.5G. The sphere is far smaller than the wavelength, and a value for a range is a mean over photon energy.", "These are the figures of the magnetic order that is given, and can change much with that order. The plasma energy and colour can be far off if the moments are false.", "The lowest plasmon is taken as the first energy at which ε₁ rises through zero with an ε₂ under 2, or under 5 if that zero is sharp. The strongest peak of energy loss can lie far higher. Over 8 eV ε₁ often grazes zero, so the plasmon can be many eV wide, and another zero could have counted. Its energy hasn't been tested against measurement.", "The remaining notes are on the crystal's structure and ground state.", "r²SCAN puts the magnetic metals Cr, Fe and Co too low in energy beside many of their compounds, so one that has been made can seem unstable, most of all where that element is among its competing phases.", "r²SCAN can give a metal moments that are too large, or that the real one lacks, and can choose the wrong order."], "values": {"unscreened_plasma_energy_of_free_electrons_eV": 3.12, "lowest_plasmon_eV": 18.92, "interband_onset_eV": null, "reflectance_percent": {"450 nm": 50, "550 nm": 48, "633 nm": 48, "650 nm": 48}, "permittivity_at_633_nm": {"ε1": 8.6, "ε2": 19}, "interband_ε2": {"0.5 eV": 49, "0.75 eV": 41, "1 eV": 31, "1.25 eV": 24, "1.5 eV": 21, "2 eV": 20, "3 eV": 18, "5 eV": 12}, "colour_CIELAB": {"L*": 75, "a*": 2, "b*": -2, "C*": 2}, "sunlight_absorbed_by_an_opaque_piece_percent": 48, "daylight_through_a_10_nm_film_percent": 23, "absorption_of_a_small_sphere_in_water_um2_per_um3": {"400 to 700 nm": 11, "700 to 1350 nm": 5.2}, "mean_interband_ε2_from_800_to_2500_nm": 32}, "structure": {"cell": {"a": 6.1}, "sites": [["Ta", "4a", 0, 0, 0], ["Mn", "4c", 0.25, 0.25, 0.25], ["Fe", "4d", 0.75, 0.75, 0.75], ["Ga", "4b", 0.5, 0.5, 0.5]], "relaxed_in": "r²SCAN", "starting_structure": "a calculated one from the Open Quantum Materials Database"}, "ground_state": {"method": "r²SCAN", "program": "dft", "energy_above_hull_meV_per_atom": 107, "magnetic_order": "ferrimagnetic"}, "notes_on_the_results": {"notes": ["The mean ε₁ first rises through zero at 0.49 eV, but with an ε₂ of 57 that is too damped to count as a plasmon. The lowest zero that is sharp, or has little loss, is the plasmon at 18.92 eV.", "The mean ε₂ of the transitions between bands is already over 1 at 0.3 eV, the lowest energy that is looked at, so no onset is given. A clear window, in which it stays under 1 just above the plasmon, is looked for only where the plasmon lies under 5 eV.", "The absorption of a small sphere of it in water has no strong, clear peak between 0.5 and 5 eV, but rises to 44 μm² per μm³ by 5 eV. The sphere's plasmon needs ε₁ near −3.5 and a small ε₂."]}, "run_times": {"this_property": ["r²SCAN single point with independent-particle optics (4 atoms, 16×16×16 k-mesh, 66 bands, k·p interpolation between the k-points, spin-polarised): 2.0 min on 4 vCPUs (AMD EPYC)."]}}